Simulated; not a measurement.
{"formula": "Ag3AlTe3", "space_group": "P2_1/c", "property": "Bader charges", "method": {"name": "r²SCAN+rVV10, with Bader's analysis of the density", "program": "our DFT code", "known_error": "In our tests on over 100 crystals, our DFT code's and VASP's mean charges of an element differed by 0.01 e in the median, and by about 0.3 e at most, in perchlorates, where our DFT code's match a calculation with all the electrons."}, "notes": ["Sites are numbered by element in the order of the structure's list, and are given only where an element's atoms differ by 0.05 e or more.", "A Bader charge is not an oxidation state: in a salt it's usually smaller, and in an alloy it also counts how the atoms share the space.", "Our own script averages the atoms' charges, and gives any maximum of the density on a bond between two like atoms of a non-metal or metalloid to those atoms.", "The values leave out spin–orbit coupling.", "The remaining notes are on the crystal's structure and ground state.", "r²SCAN+rVV10 puts Cu's and Ag's filled d levels too high, so such a compound's gap is typically 0.6 to 1.1 eV too narrow, and can close."], "caution": "The crystal's structure or ground state is in some doubt; see the notes after the results.", "structure": {"cell": {"a": 7.274, "b": 8.186, "c": 13.581, "beta": 97.05}, "sites": [["Ag", "4e", -0.0019, 0.2228, 0.4184], ["Ag", "4e", 0.0747, 0.0519, 0.7447], ["Ag", "4e", 0.2214, 0.5745, 0.9113], ["Al", "4e", 0.3619, 0.0808, 0.0826], ["Te", "4e", 0.2516, 0.1168, 0.579], ["Te", "4e", 0.2778, 0.631, 0.7118], ["Te", "4e", 0.2736, 0.5773, 0.4148]], "relaxed_in": "r²SCAN+rVV10", "starting_structure": "a calculated one from the Alexandria database"}, "values": {"mean_charges_e": {"Ag": 0.18, "Al": 1.98, "Te": -0.84}, "charges_of_unlike_sites_e": {"Te1": -0.73, "Te2": -0.72, "Te3": -1.07}, "mean_basin_volumes_Å3": {"Ag": 23.0, "Al": 8.5, "Te": 40.7}}, "ground_state": {"method": "r²SCAN+rVV10", "program": "our DFT code", "energy_above_hull_meV_per_atom": 98, "magnetic_order": "none"}, "notes_on_the_results": {"notes": ["The remaining notes are on the crystal's structure and ground state.", "The crystal's relaxation moved far from the starting structure."]}, "run_times": {"this_property": ["Our DFT code, r²SCAN+rVV10 single point with Bader charges (28 atoms, 48 k-points): 21 s on 16 vCPUs (AMD EPYC)."]}}